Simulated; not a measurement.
{"formula": "SnSe", "space_group": "Pnma", "property": "the gap and the moments in HISS, a hybrid with two range separations", "method": {"name": "a middle-range hybrid, starting from the crystal as relaxed in r²SCAN+rVV10", "program": "dft", "run_in": "HISS", "in_general": "HISS has exact exchange only at middle range (Lucero et al., 2012). Spin–orbit coupling and zero-point motion are left out. Allowing for those, in our tests it usually beat HSE06 in main-group semiconductors above 1.5 eV (tetrahedral ones mostly within 0.3), copper and silver halides, and wide-gap ionic crystals, though there it stays too narrow. Narrower gaps were too wide, and transition-metal oxides' by up to 3 eV. The DFT code gives the levels and the moments, and our own scripts find the band edges among them.", "caveats": ["The authors of HISS fitted its three parameters partly to the band gaps of a small set of solids, and this crystal may have been among them."]}, "notes": ["The DFT code calculated the crystal as relaxed in r²SCAN+rVV10, with no atom moved, in HISS, which has exact exchange only at middle range, on PBE: at most 36%, where two electrons are 0.8 Å apart, and none where they meet or are far apart."], "values": {"band_gap_by_HISS_in_eV": 1.21, "excess_of_the_least_direct_gap_over_the_band_gap_by_HISS_in_eV": 0.28}, "structure": {"cell": {"a": 11.528, "b": 4.121, "c": 4.576}, "sites": [["Sn", "4c", 0.1179, 0.25, 0.1161], ["Se", "4c", 0.3536, 0.25, 0.0145]], "relaxed_in": "r²SCAN+rVV10", "starting_structure": "a calculated one from the Materials Project"}, "notes_on_the_results": {"notes": ["Band gap (HISS): 1.21 eV, indirect, from a point near k = (0, 0, 0.33) to a point near k = (0, 0.33, 0). The least direct gap is 1.49 eV, at a point near k = (0, 0.32, 0). r²SCAN+rVV10's own gap is 0.87 eV, and its least direct gap is 1.13 eV. Here k is in the reciprocal axes of the conventional cell."]}, "run_times": {"this_calculation": ["HISS single point with band energies (8 atoms, 72 k-points, bands at 7 k-points): 4.7 min on 16 vCPUs (Intel Xeon)."]}}